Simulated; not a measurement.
{"formula": "NiRuSb6", "space_group": "C2/m", "property": "electric field gradients and quadrupole couplings", "method": {"name": "r²SCAN", "program": "our DFT code", "known_error": "In our tests on 74 crystals, 83 quadrupole couplings of various elements lay typically 10% from the measured ones, and within 25% four times in five, though small ones can be far off."}, "notes": ["The gradients are for atoms at rest. Vzz is the tensor's principal value of largest size. A coupling is the size of eQVzz/h, for the isotope's tabulated quadrupole moment Q (Stone, IAEA, INDC(NDS)-0833, 2021). A site's number counts its element's sites in the structure's order.", "Spin–orbit coupling is left out, which can move the gradients at and beside Sb. In our tests it moved some heavy elements' by next to nothing, and Bi's in Bi₂Se₃ by over half.", "The gradient at Ni is less sure than the known error says. In our repeats of gradients over 0.3 × 10²¹ V/m² that passed our other checks, our DFT code's and VASP's sizes differed by over a quarter at 17 of 48 sites of Ni and 12 of 44 of Ir, against 4% of all others."], "caution": "Some of these results are doubtful; see the notes after them.", "values": {"sites": {"Ni": {"Vzz_1e21_V_per_m2": -2.11, "asymmetry": 0.46, "isotope": "61Ni", "quadrupole_coupling_size_MHz": 8.25, "highest_NQR_line_MHz": 4.27}, "Ru": {"Vzz_1e21_V_per_m2": -2.41, "asymmetry": 0.06, "isotope": "101Ru", "quadrupole_coupling_size_MHz": 26.8, "highest_NQR_line_MHz": 8.03}, "Sb1": {"Vzz_1e21_V_per_m2": -28.9, "asymmetry": 0.68, "Vzz_axis": "along b", "isotope": "121Sb", "quadrupole_coupling_size_MHz": 379, "highest_NQR_line_MHz": 106}, "Sb2": {"Vzz_1e21_V_per_m2": 4.45, "asymmetry": 0.13, "Vzz_axis": "at 64° to its shortest bond (to Ni)", "isotope": "121Sb", "quadrupole_coupling_size_MHz": 58.4, "highest_NQR_line_MHz": 17.5}, "Sb3": {"Vzz_1e21_V_per_m2": -18.9, "asymmetry": 0.41, "Vzz_axis": "towards a neighbouring Ru", "isotope": "121Sb", "quadrupole_coupling_size_MHz": 248, "highest_NQR_line_MHz": 72.0}, "Sb4": {"Vzz_1e21_V_per_m2": -19.1, "asymmetry": 0.38, "Vzz_axis": "towards a neighbouring Ru", "isotope": "121Sb", "quadrupole_coupling_size_MHz": 251, "highest_NQR_line_MHz": 73.4}}}, "structure": {"cell": {"a": 12.962, "b": 9.25, "c": 9.218, "beta": 134.66}, "sites": [["Ni", "4e", 0.25, 0.25, 0], ["Ru", "4f", 0.25, 0.25, 0.5], ["Sb", "4i", 0.1551, 0, 0.3208], ["Sb", "4i", 0.1571, 0, 0.9971], ["Sb", "8j", 0.0026, 0.338, 0.6589], ["Sb", "8j", 0.1626, 0.3439, 0.1612]], "relaxed_in": "r²SCAN", "starting_structure": "a calculated one from the Materials Project"}, "ground_state": {"method": "r²SCAN", "program": "our DFT code", "energy_above_hull_meV_per_atom": 0, "magnetic_order": "none"}, "notes_on_the_results": {"notes": ["By Löwdin's projections, Sb1's p orbital along the axis of Vzz holds 1.22 electrons, and the two across it 1.00 each on average; Sb3's p orbital along the axis of Vzz holds 1.18 electrons, and the two across it 1.04 each on average; Sb4's p orbital along the axis of Vzz holds 1.19 electrons, and the two across it 1.04 each on average. These counts move charge from anions to cations, so they compare only between sites with like neighbours, and to about 0.03 electron. In our tests such counts followed large changes of a gradient, but not always those of about 10%.", "At Ni and Ru, a coarser mesh of k-points may change the gradient by up to a quarter, or by 0.04 × 10²¹ V/m² where it is small.", "The remaining notes are on the crystal's structure and ground state.", "The ground state's bands, in r²SCAN, touch or overlap only slightly, and that functional can close a real gap."]}, "run_times": {"this_property": ["Our DFT code, r²SCAN single point with electric field gradients, 2 runs (16 atoms): 23 s (252 k-points) and 35 s (500 k-points) on 16 vCPUs (AMD EPYC).", "Our DFT code, r²SCAN single point (16 atoms, 252 k-points): 39 s on 16 vCPUs (AMD EPYC).", "Together these used 26 vCPU-minutes."]}}